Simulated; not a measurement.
{"formula": "HfSiO4", "space_group": "I4_1/amd", "property": "a dopant's or impurity's charge states, levels and formation energy", "of": {"defect": "interstitial H"}, "series": ["Guests between the atoms in HfSiO4 (I4_1/amd)", "H between the atoms in different crystals"], "results": {"r²SCAN": {"method": {"name": "r²SCAN supercell at one k-point, searched from several starting structures in PBEsol, corrected for its size, and set against HSE06's band edges, with the energies of the states that are stable or nearly so from a larger supercell of 252 atoms", "program": "VASP 6.6.1 for the supercells and the alignment of the band edges, and our DFT code for the host's permittivities, gap in HSE06 and competing phases, with our own scripts for the search, the relaxations and the size correction", "known_error": "As it's run here, 10 levels of interstitial hydrogen were 0.07 eV from measured ones on average, or 25% of their mean depth, and mostly too deep. The tests of the method as it's run here weren't blind: the calculation, and our rules for which values count, were refined after results on those cases had been seen, though nothing was fitted to them. With earlier builds and no larger supercell, a blind test passed our mark on hydrogen in eight semiconductors, whose depths were 0.07 eV from measured ones on average (17% of the mean depth). In wide gaps hydrogen came out deep where a shallow state is also seen. Formation energies were checked only for 8 interstitial 3d metals in Si, and were 0.43 eV (16%) from measured ones on average, and mostly too low.", "formation_energies": "They are VASP's, all lowered by 0.03 eV, which is our DFT code's difference from it on single points at a charge of +1, each with its own elements. That is because VASP's PAW files here are lighter."}, "values": {"host_band_gap_in_HSE06_eV": 7.25, "stable_charges": [1, -1], "transition_levels": [{"charges": "+1/-1", "above_valence_band_eV": 4.62, "below_conduction_band_eV": 2.63}], "formation_energy_with_fermi_level_at_valence_band_top_eV": {"+1": -1.87, "-1": 7.36}, "formation_energy_with_fermi_level_in_mid_gap_eV": 1.75, "growth_for_these_energies": {"favours_the_defect": "most", "chemical_potentials_from_elements_at_0_K_eV": {"H": -0.71}, "in_equilibrium_with": ["H₂ gas at 1000 K and 1 bar"]}}, "bader_charges": {"method": "Bader's partition of r²SCAN's density in our DFT code, on VASP's structures and spins, in units of e. They are usually much smaller than formal charges.", "by_the_cell's_charge": {"+1": {"guest": 0.63, "nearest_neighbours": [{"element": "O", "count": 1, "mean_charge": -1.46, "in_the_perfect_crystal": -1.53}]}, "−1": {"guest": -0.76, "nearest_neighbours": [{"element": "Si", "count": 2, "mean_charge": 3.29, "in_the_perfect_crystal": 3.32}]}}}, "second_code": {"method": "Our DFT code repeated the stable states in r²SCAN as single points on VASP's structures and spins, with its own PAW files and its own energies of the elements. It then searched each for a lower electronic state, with the spin free and the atoms held. The structures, the band edges, any change in a larger supercell and any hydrogen-like estimate are taken from the first calculation, so those aren't checked.", "levels_above_valence_band": {"(+1/−1)": {"VASP_eV": 4.62, "dft_eV": 4.66, "difference_as_percent_of_the_gap": 0.7}}, "formation_energy_from_the_elements_in_mid_gap": {"VASP_eV": 1.07, "dft_eV": 1.04, "difference_as_percent": -2.9}, "search_by_charge": {"+1": "It found no state more than 0.05 eV lower.", "−1": "It found no state more than 0.05 eV lower."}}, "g0w0": {"method": "Our DFT code ran G₀W₀ from r²SCAN, without spin–orbit coupling, on the host's own cell, with a k-mesh of 3×3×3, and on the defect's closed shells, with the supercell's 96 sites and one k-point. A closed shell's quasiparticle gives the level with the atoms held, and our own code corrects that for the cell's size, taking its charge as a point. VASP's energy of the relaxation that follows is added where an electron leaves, and subtracted where one arrives. A level that takes several electrons at once is the mean of its steps. These levels weren't converged in the cell's size or checked against measurements, and a d or f level can depend strongly on the functional from which G₀W₀ starts.", "host's_gap_eV": 8.12, "levels": {"(+1/−1)": {"r²SCAN's_level_as_percent_of_HSE06's_gap": 64, "G₀W₀'s_level_above_its_valence_band_eV": 5.18, "as_percent_of_its_gap": 64, "steps": [{"from_charge": 1, "to_charge": 0, "G₀W₀'s_level_with_the_atoms_held_eV": 7.77, "r²SCAN's_relaxation_energy_eV": 0.95, "change_in_a_larger_supercell_eV": 0.01}, {"from_charge": -1, "to_charge": 0, "G₀W₀'s_level_with_the_atoms_held_eV": 1.91, "r²SCAN's_relaxation_energy_eV": 1.65, "change_in_a_larger_supercell_eV": -0.02}]}}}}, "HSE06": {"method": {"name": "HSE06 supercell at one k-point, with the atoms relaxed from where r²SCAN left them after a search in PBEsol, and corrected for its size, with r²SCAN's changes of energy in a larger supercell of 252 atoms", "program": "Our DFT code, after the semilocal runs in VASP 6.6.1, with our own scripts for the search, the relaxations and the size correction", "known_error": "As it's run here, 10 levels of interstitial hydrogen were 0.06 eV from measured ones on average, or 23% of their mean depth. The tests of the method as it's run here weren't blind: the calculation, and our rules for which values count, were refined after results on those cases had been seen, though nothing was fitted to them. With an earlier build of VASP, no larger supercell and the atoms held, a blind test passed our mark on hydrogen in eight semiconductors, whose depths were 0.09 eV from measured ones on average (20% of the mean depth). In wide gaps hydrogen came out deep where a shallow state is also seen."}, "values": {"host_band_gap_eV": 7.25, "stable_charges": [1, -1], "transition_levels": [{"charges": "+1/-1", "above_valence_band_eV": 4.74, "below_conduction_band_eV": 2.5}]}}, "DD-RSH-CAM": {"method": {"name": "DD-RSH-CAM supercell at one k-point, with the atoms relaxed from where r²SCAN left them after a search in PBEsol, and corrected for its size, with r²SCAN's changes of energy in a larger supercell of 252 atoms", "program": "Our DFT code, after the semilocal runs in VASP 6.6.1, with our own scripts for the search, the relaxations and the size correction", "known_error": "As it's run here, 10 levels of interstitial hydrogen were 0.18 eV from measured ones on average, or 67% of their mean depth, and mostly too deep. We count that as a miss. The tests of the method as it's run here weren't blind: the calculation, and our rules for which values count, were refined after results on those cases had been seen, though nothing was fitted to them. With an earlier build of VASP, no larger supercell and the atoms held, a blind test passed our mark on hydrogen in eight semiconductors, whose depths were 0.13 eV from measured ones on average (29% of the mean depth). In wide gaps hydrogen came out deep where a shallow state is also seen."}, "values": {"host_band_gap_eV": 8.89, "stable_charges": [1, -1], "transition_levels": [{"charges": "+1/-1", "above_valence_band_eV": 5.93, "below_conduction_band_eV": 2.97}]}}}, "agreement": "The functionals r²SCAN, HSE06 and DD-RSH-CAM agree that this defect can turn positive (a donor level) or negative (an acceptor level), and that it is stable at a charge of +1 and −1. A level counts here however deep it is, and needn't dope the crystal. The one level that can be compared is (+1/−1): r²SCAN, HSE06 and DD-RSH-CAM put it 64%, 65% and 67% of the way up their gaps, and differ by 3% of the gap. These results aren't independent: the hybrids start from r²SCAN's structures and spins, or from each other's, and try no other charge, and r²SCAN takes HSE06's band edges.", "formation_energy_from_the_elements_in_mid_gap": {"about": "The guest comes from its element at 0 K, and any atom that it replaces returns to its own, so no compound limits their chemical potentials. The Fermi level is in the middle of HSE06's gap, and each method has its own lowest charge there. The elements have r²SCAN's structures and magnetic orders in each method, but for weak moments and moves worth under 0.05 eV, and any change that r²SCAN found in a larger supercell is added in each. Unless it's noted otherwise, the r²SCAN and rev-vdW-DF2 values are VASP's, shifted by our DFT code's difference from it on single points in r²SCAN. The HSE06 value comes from the same code and supercells as its levels, with no dispersion forces. The rev-vdW-DF2 value comes from single points in VASP on r²SCAN's structures and spins, at each charge within 0.5 eV of the lowest in r²SCAN. HSE06's and rev-vdW-DF2's formation energies haven't been checked against measurements.", "r²SCAN": {"program": "VASP, shifted towards our DFT code", "charge": 1, "energy_eV": 1.04}, "HSE06": {"program": "our DFT code", "charge": 1, "energy_eV": 0.95, "by_charge_with_fermi_level_at_valence_band_top_eV": {"+1": -2.68, "−1": 6.81}}, "rev-vdW-DF2": {"program": "VASP, shifted towards our DFT code", "charge": 1, "energy_eV": 1.05}, "agreement": {"on_the_sign": "they agree", "spread_eV": 0.1, "spread_as_percent_of_the_mean_size": 10}}, "explaining_quantities": {"about": "These are for the first supercell, and the charges that came out stable, except those whose energy is only an estimate. Each functional relaxes from the last one's structure, and stops once it's predicted to gain under 8 meV more (16 in r²SCAN, after its first step), so distances may be a few hundredths of an Å off its own minimum, or still the last one's. One k-point can split bonds that should be equal, by as much as 6% for a soft centre in a narrow gap, and so a splitting of that size doesn't show a real distortion. A guest's move off its site may be false too. Orbitals are Kohn–Sham ones at the supercell's one k-point, which misses the band edges, and count from that functional's own valence-band top with no correction for the cell's charge, so they aren't transition levels. The nearest atoms needn't all be bonded.", "host_band_edges_on_r²SCAN's_structure_with_the_mean_potentials_aligned": {"r²SCAN": {"valence_band_top_eV": 0.0, "conduction_band_bottom_eV": 5.95}, "HSE06": {"valence_band_top_eV": -0.82, "conduction_band_bottom_eV": 6.43}}, "host_static_permittivity_in_r²SCAN_principal_values": [11.6, 11.6, 11.6], "r²SCAN": {"moments_and_shares": "within VASP's atomic spheres", "by_charge": {"+1": {"no_atom_moved_in_this_functional": true, "nearest_atoms_Å": {"O": [1.03, 1.75, 2.33], "Si": [2.19]}, "largest_move_of_a_host_atom_Å": 0.38, "the_cell's_moment_μB": 0, "highest_filled_orbital": {"eV": -0.06, "percent_on_the_guest": 0}, "lowest_empty_orbital": {"eV": 5.87, "percent_on_the_guest": 0}}, "-1": {"no_atom_moved_in_this_functional": true, "nearest_atoms_Å": {"Si": [1.6, 1.62], "O": [2.03, 2.03]}, "largest_move_of_a_host_atom_Å": 0.2, "the_cell's_moment_μB": 0, "highest_filled_orbital": {"eV": 1.57, "percent_on_the_guest": 27}, "lowest_empty_orbital": {"eV": 5.97, "percent_on_the_guest": 0}}}}, "HSE06": {"moments_and_shares": "Hirshfeld's and Voronoi's, in our DFT code", "by_charge": {"+1": {"nearest_atoms_Å": {"O": [1.0, 1.78, 2.36], "Si": [2.15]}, "largest_move_of_a_host_atom_Å": 0.37, "the_cell's_moment_μB": 0, "highest_filled_orbital": {"eV": -0.06, "percent_on_the_guest": 0}, "lowest_empty_orbital": {"eV": 7.16, "percent_on_the_guest": 1}}, "-1": {"nearest_atoms_Å": {"Si": [1.6, 1.61], "O": [2.04, 2.04]}, "largest_move_of_a_host_atom_Å": 0.21, "the_cell's_moment_μB": 0, "highest_filled_orbital": {"eV": 1.74, "percent_on_the_guest": 37}, "lowest_empty_orbital": {"eV": 7.22, "percent_on_the_guest": 1}}}}, "DD-RSH-CAM": {"moments_and_shares": "Hirshfeld's and Voronoi's, in our DFT code", "by_charge": {"+1": {"nearest_atoms_Å": {"O": [0.98, 1.83, 2.36], "Si": [2.13]}, "largest_move_of_a_host_atom_Å": 0.37, "the_cell's_moment_μB": 0, "highest_filled_orbital": {"eV": -0.05, "percent_on_the_guest": 0}, "lowest_empty_orbital": {"eV": 8.81, "percent_on_the_guest": 1}}, "-1": {"nearest_atoms_Å": {"Si": [1.6, 1.62], "O": [2.03, 2.03]}, "largest_move_of_a_host_atom_Å": 0.2, "the_cell's_moment_μB": 0, "highest_filled_orbital": {"eV": 2.1, "percent_on_the_guest": 41}, "lowest_empty_orbital": {"eV": 8.86, "percent_on_the_guest": 1}}}}}, "structure": {"host": {"relaxed_in": "r²SCAN", "relaxed_by": "our DFT code", "origin_choice": 2, "cell": {"a": 6.581, "c": 5.971}, "sites": [["Hf", "4a", 0, 0.75, 0.125], ["Si", "4b", 0, 0.25, 0.375], ["O", "16h", 0, 0.0654, 0.1948]], "starting_structure": "a measured one from the Crystallography Open Database"}, "defect_in_r²SCAN": {"supercell_vectors_Å": [[6.581, -6.581, 5.971], [6.581, 6.581, 5.971], [-6.581, -6.581, 5.971]], "the_16_nearest_atoms_from_the_guest_by_charge_Å": {"+1": [["O", -1.02, 0.11, -0.08], ["O", 1.7, 0.13, 0.39], ["Si", -1.35, 1.45, 0.92], ["O", 0.68, -1.97, -1.06], ["O", 0.7, 1.41, -1.74], ["O", -0.15, -2.01, 1.27], ["Si", 1.92, 1.38, -0.66], ["O", -0.15, 1.47, 1.98], ["Hf", -1.39, -2.06, -0.64], ["Hf", 1.93, -1.98, 0.85], ["O", -1.4, 2.55, -0.26], ["O", -1.37, -0.72, -2.49], ["Hf", -1.36, 1.39, -2.2], ["O", 1.96, 2.56, 0.45], ["Si", -1.36, -1.95, 2.35], ["Hf", 1.92, 1.36, 2.37]], "-1": [["Si", 1.45, 0.01, 0.69], ["Si", -1.46, 0.01, -0.69], ["O", -0.42, 0.02, -1.99], ["O", 0.41, 0.02, 1.99], ["O", -1.77, -1.23, 0.37], ["O", 1.78, -1.23, -0.37], ["O", 1.77, 1.26, -0.36], ["O", -1.77, 1.26, 0.37], ["Hf", 1.68, 0.01, -2.27], ["Hf", -1.69, 0.01, 2.27], ["O", 2.77, 0.01, 1.79], ["O", -2.78, 0.01, -1.78], ["O", 0.43, -3.25, 1.16], ["O", -0.43, -3.25, -1.16], ["O", 0.43, 3.28, 1.16], ["O", -0.43, 3.28, -1.16]]}}}, "notes": {"on all the methods": ["Charges from +1 to −1 were calculated, in a supercell of 96 atoms whose images lie 11.1 Å apart. There, at one mean-value k-point, away from Γ, VASP relaxed 39 defect structures with PBEsol, and then, with r²SCAN, the best at each charge that the defect held. A relaxation stops, often at its first step in the second functional, once it is predicted to gain under 4 meV more in the first or 8 meV in the second (16 after its first step), and that gain is counted. One that runs out of steps may have up to 50 meV left. The size correction (after Kumagai and Oba) uses a static permittivity of 11.6. Of the structures in PBEsol, 24 began from random places, at charges of +1 and −1, and one of these came to no usable end. Where PBEsol left other forms near the best there, the lowest few were relaxed in r²SCAN too. Last, three in PBEsol began from the best structure of a nearby charge. That stage found no clearly lower state that is counted.", "Only its likeliest places and some random ones were calculated, so a lower one may have been missed.", "Only the nearest neighbours are listed, so longer bonds may be left out.", "Every value leaves out spin–orbit coupling, which in r²SCAN hardly changes the host's gap.", "The host was relaxed with its symmetry kept. On a coarser k-mesh that both codes took, VASP's gap with the supercell's PAW files differs from our DFT code's in HSE06 by −0.108 eV (−1.5%), and in DD-RSH-CAM by −0.195 eV (−2.2%). The conduction-band bottom is set by our DFT code's gap, so depths below it from VASP's cells would change by as much against VASP's own.", "DD-RSH-CAM's share of exact exchange comes from the electronic permittivity in r²SCAN, and wasn't made self-consistent. Fitted to the screening in the random-phase approximation on r²SCAN's bands, its inverse range is 1.49 Å⁻¹.", "The search can still miss a lower structure. In 91 settled defects of a random sample, twelve further random starting structures at each charge that they held lowered the least energy at some Fermi level by over 0.1 eV in 11, in r²SCAN's first supercell. The median of those falls was 0.4 eV (17% of the gap), and the largest 1.9 eV. Counting unstable charges too, 27 of 424 states fell by over 0.1 eV. This record's values include no such further random structures.", "To scale any error here, 0.1 eV is 1.4% of this crystal's gap in HSE06. The tests and other runs of ours that the methods' notes cite mostly used earlier builds of the programs."], "on r²SCAN": ["Aligned by the mean electrostatic potential, HSE06's valence-band top lies 0.82 eV below r²SCAN's, and its conduction-band bottom 0.48 eV above r²SCAN's, whose gap is 5.95 eV with the supercell's settings. Unless it is said below, a deep level stays put while those edges move, so its depth changes by that edge's shift.", "With r²SCAN, VASP also relaxed the states that are stable or nearly so in a larger supercell, of 252 atoms whose images lie 14.5 Å apart, and corrected them likewise. That changed their energies by −0.01 eV at +1, 0.00 eV at 0 and −0.02 eV at −1. The results include those changes, while the structures are the first cell's. Any other charge takes the change of the nearest one that was repeated. Counting from the valence-band top, the first cell alone gave (+1/−1) at 4.62 eV.", "The level (+1/−1) takes more than one electron at once (negative U), and there the charge 0 lies 1.30 eV higher.", "At a charge of +1, it has 1 O at 1.03 Å. At a charge of −1, it has 2 Si at 1.61 Å.", "With the Fermi level at the valence-band top, the formation energy is 4.04 eV at a charge of 0. By these runs that charge is never stable.", "H₂ is taken as no richer than at 1000 K and 1 bar, and all else is at 0 K. With the Fermi level less than 1.87 eV above the valence-band top its energy is below zero, so it would form until it had pushed the Fermi level back.", "HSE06 often makes so wide a gap too narrow, by a few tenths of an eV or, in the widest, by over 2 eV, so levels may lie further from one edge or both than is given, and one just inside the true gap may be missed. The edges' error also passes into the formation energies of charged states, and of those with a shallow or localised carrier.", "The chemical potentials rest on energies at 0 K in r²SCAN, by our DFT code, of the elements, the host and any competing phases, each relaxed within its symmetry and searched for lower magnetic states in small cells. Those phases were picked from lists of known and predicted crystals by earlier calculations and learned potentials' estimates, so one may have been missed. Unmeasured cells that seem to be only the host with a little of the guest weren't counted."], "on HSE06": ["Our DFT code then relaxed the perfect cell and three of the defect's structures in HSE06, on the same lattice. The perfect cell's atoms moved by up to 0.01 Å, which gained 0.07 eV, and the defect's structures were given the same moves beforehand. The valence-band top and the gap of 7.24 eV are HSE06's by our DFT code for the crystal's own cell, whose atoms were relaxed likewise, but on a k-mesh and with its symmetry kept. That hardly changed the gap.", "At each structure's end our DFT code searched for a lower electronic state, with the net spin free. The atoms were held in that search, so it can miss a state that is lower only once they have moved. For the states that count it found none more than 0.03 eV lower.", "With r²SCAN, VASP also relaxed the states that are stable or nearly so in a larger supercell, of 252 atoms whose images lie 14.5 Å apart, and corrected them likewise. That changed their energies by −0.01 eV at +1, 0.00 eV at 0 and −0.02 eV at −1. HSE06 wasn't run in that cell, and its energies at those charges are given the same changes. Any other charge takes the change of the nearest one that was repeated.", "As the Fermi level rises through the gap, the defect's charge goes from +1 to −1. (+1/−1) lies 4.74 eV above the valence-band top and 2.50 eV below the conduction-band bottom. It takes more than one electron at once (negative U), and there the charge 0 lies 1.42 eV higher.", "Counting from the valence-band top, the study from r²SCAN's energies, in the same gap, has (+1/−1) at 4.62 eV.", "At a charge of +1, it has 1 O at 1.00 Å. At a charge of −1, it has 2 Si at 1.61 Å.", "The defect's own relaxation in HSE06 gained 0.03 eV at +1, 0.01 eV at 0 and 0.01 eV at −1.", "From H₂ gas at 1000 K and 1 bar, whatever else that would form, H⁺ costs −1.97 eV with the Fermi level at the valence-band top.", "HSE06 often makes so wide a gap too narrow, by a few tenths of an eV or, in the widest, by over 2 eV, so levels may lie further from one edge or both than is given, and one just inside the true gap may be missed."], "on DD-RSH-CAM": ["Our DFT code then relaxed the perfect cell and three of the defect's structures in DD-RSH-CAM, on the same lattice. The perfect cell's atoms moved by up to 0.01 Å, which gained 0.30 eV, and the defect's structures were given the same moves beforehand. The valence-band top and the gap of 8.89 eV are DD-RSH-CAM's by our DFT code for the crystal's own cell, whose atoms were relaxed likewise, but on a k-mesh and with its symmetry kept. That narrowed the gap by 0.03 eV. DD-RSH-CAM's share of exact exchange falls from 100% at short range to 27% at long range, which is the inverse of the crystal's electronic permittivity, and is half way between at 0.3 Å. Where a band edge is made of d levels whose shell isn't full, DD-RSH-CAM's gap can be far too wide: by 1 to 3 eV in the monoxides from MnO to NiO (Liu et al., 2020, J. Phys.: Condens. Matter 32, 015502). In our tests it is 0.7 eV too wide in TiO₂, whose shell is empty, and in LiCoO₂, whose cobalt has no moment, it is 6.5 eV where HSE06 gives 4.2.", "At each structure's end our DFT code searched for a lower electronic state, with the net spin free. The atoms were held in that search, so it can miss a state that is lower only once they have moved. For the states that count it found none more than 0.03 eV lower.", "With r²SCAN, VASP also relaxed the states that are stable or nearly so in a larger supercell, of 252 atoms whose images lie 14.5 Å apart, and corrected them likewise. That changed their energies by −0.01 eV at +1, 0.00 eV at 0 and −0.02 eV at −1. DD-RSH-CAM wasn't run in that cell, and its energies at those charges are given the same changes. Any other charge takes the change of the nearest one that was repeated.", "As the Fermi level rises through the gap, the defect's charge goes from +1 to −1. (+1/−1) lies 5.93 eV above the valence-band top and 2.97 eV below the conduction-band bottom. It takes more than one electron at once (negative U), and there the charge 0 lies 1.49 eV higher.", "Counting from the valence-band top, the study from r²SCAN's energies, in HSE06's gap of 7.2 eV, has (+1/−1) at 4.62 eV. That puts (+1/−1) 2.63 eV below HSE06's conduction-band bottom.", "At a charge of +1, it has 1 O at 0.98 Å. At a charge of −1, it has 2 Si at 1.61 Å.", "The defect's own relaxation in DD-RSH-CAM gained 0.06 eV at +1, 0.02 eV at 0 and 0.01 eV at −1.", "From H₂ gas at 1000 K and 1 bar, whatever else that would form, H⁺ costs −3.16 eV with the Fermi level at the valence-band top."]}, "run_times": ["HSE06 single point, with a search for lower states, in our DFT code (96 atoms): 19 s on one H200.", "HSE06 relaxation, with a search for lower states, in our DFT code (96 atoms): 14 s on one H200.", "HSE06 band edges of the host in our DFT code (12 atoms): 18 s on 16 vCPUs (AMD EPYC).", "HSE06 relaxation of the host's own cell in our DFT code (12 atoms): 39 s on 8 vCPUs (AMD EPYC).", "HSE06 band edges of the host in our DFT code (12 atoms): 88 s on 8 vCPUs (Intel Xeon).", "HSE06 relaxation, with a search for lower states, in our DFT code, 3 runs (97 atoms): 713 to 1,665 s each on 8 vCPUs (AMD EPYC, Intel Xeon).", "DD-RSH-CAM single point, with a search for lower states, in our DFT code (96 atoms): 42 s on one H200.", "DD-RSH-CAM relaxation, with a search for lower states, in our DFT code (96 atoms): 26 s on one H200.", "DD-RSH-CAM band edges of the host in our DFT code (12 atoms): 33 s on 16 vCPUs (AMD EPYC).", "DD-RSH-CAM relaxation of the host's own cell in our DFT code (12 atoms): 637 s on 8 vCPUs (Intel Xeon).", "DD-RSH-CAM band edges of the host in our DFT code (12 atoms): 148 s on 8 vCPUs (Intel Xeon).", "DD-RSH-CAM relaxation, with a search for lower states, in our DFT code, 3 runs (97 atoms): 1,049 to 3,071 s each on 8 vCPUs (AMD EPYC, Intel Xeon).", "HSE06 single point of a reference in our DFT code (2 atoms): 5 s on 8 vCPUs (AMD EPYC).", "DD-RSH-CAM single point of a reference in our DFT code (2 atoms): 11 s on 8 vCPUs (Intel Xeon).", "r²SCAN single point, with a search for lower states, in our DFT code, 3 runs (96 to 97 atoms): 99 to 183 s each on 8 vCPUs (Intel Xeon).", "r²SCAN single point of a reference in our DFT code (2 atoms): 4 s on 8 vCPUs (AMD EPYC).", "G₀W₀ of the host in our DFT code (12 atoms): 10 s on 16 vCPUs (AMD EPYC).", "G₀W₀ of a doped supercell in our DFT code, 2 runs (97 atoms): 80 to 82 s each on 16 vCPUs (AMD EPYC)."]}